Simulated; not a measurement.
{"formula": "Zn2MnS3", "space_group": "Cc", "property": "Bader charges", "method": {"name": "r²SCAN, with Bader's analysis of the density", "program": "our DFT code", "known_error": "In our tests on over 100 crystals, our DFT code's and VASP's mean charges of an element differed by 0.01 e in the median, and by about 0.3 e at most, in perchlorates, where our DFT code's match a calculation with all the electrons."}, "notes": ["Sites are numbered by element in the order of the structure's list, and are given only where an element's atoms differ by 0.05 e or more.", "A Bader charge is not an oxidation state: in a salt it's usually smaller, and in an alloy it also counts how the atoms share the space.", "Our own script averages the atoms' charges, and gives any maximum of the density on a bond between two like atoms of a non-metal or metalloid to those atoms.", "The remaining notes are on the crystal's structure and ground state.", "r²SCAN can choose the wrong magnetic order, or give one to a crystal that really has none."], "caution": "The crystal's structure or ground state is in some doubt; see the notes after the results.", "values": {"mean_charges_e": {"Zn": 0.96, "Mn": 1.22, "S": -1.05}, "charges_of_unlike_sites_e": {"S1": -1.03, "S2": -1.03, "S3": -1.09}, "mean_basin_volumes_Å3": {"Zn": 13.2, "Mn": 13.9, "S": 27.0}}, "structure": {"cell": {"a": 6.68, "b": 11.579, "c": 6.645, "beta": 109.29}, "sites": [["Zn", "4a", 0.0001, 0.0836, -0.0002], ["Zn", "4a", 0, 0.2475, 0.5], ["Mn", "4a", 0.501, 0.083, 0.4997], ["S", "4a", 0.1185, 0.0822, 0.3723], ["S", "4a", 0.1286, 0.2463, 0.8732], ["S", "4a", 0.1298, 0.412, 0.3804]], "relaxed_in": "r²SCAN", "starting_structure": "a calculated one from the Alexandria database"}, "ground_state": {"method": "r²SCAN", "program": "our DFT code", "energy_above_hull_meV_per_atom": 13, "magnetic_order": "antiferromagnetic"}, "notes_on_the_results": {"notes": ["The remaining notes are on the crystal's structure and ground state.", "Without a U, the gap in r²SCAN of a compound with moments on an open d shell can be several times too narrow."]}, "run_times": {"this_property": ["Our DFT code, r²SCAN single point with Bader charges (24 atoms, 96 k-points, spin-polarised): 2.7 min on 16 vCPUs (AMD EPYC)."]}}